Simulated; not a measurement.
{"formula": "Rb4Np3O10", "space_group": "I4/mmm", "property": "Bader charges", "method": {"name": "r²SCAN+U (U = 1 eV on Np), with Bader's analysis of the density", "program": "our DFT code", "known_error": "In our tests on over 100 crystals, our DFT code's and VASP's mean charges of an element differed by 0.01 e in the median, and by about 0.3 e at most, in perchlorates, where our DFT code's match a calculation with all the electrons."}, "notes": ["Sites are numbered by element in the order of the structure's list, and are given only where an element's atoms differ by 0.05 e or more.", "A Bader charge is not an oxidation state: in a salt it's usually smaller, and in an alloy it also counts how the atoms share the space.", "Our own script averages the atoms' charges, and gives any maximum of the density on a bond between two like atoms of a non-metal or metalloid to those atoms.", "Electrons between the atoms, as in an electride, count as an atom's unless the density has a maximum there.", "The values leave out spin–orbit coupling.", "The remaining notes are on the crystal's structure and ground state.", "The ground state's moments on neptunium are the spins alone, without the orbital moments that spin–orbit coupling brings. The real moments on neptunium, and their order, may be quite different, or they may vanish.", "r²SCAN+U can choose the wrong magnetic order, or give one to a crystal that really has none."], "caution": "The crystal's structure or ground state is in some doubt; see the notes after the results.", "values": {"mean_charges_e": {"Rb": 0.85, "Np": 2.72, "O": -1.16}, "charges_of_unlike_sites_e": {"Np1": 2.55, "Np2": 2.8, "O1": -1.25, "O2": -1.12, "O3": -1.08, "O4": -1.17}, "mean_basin_volumes_Å3": {"Rb": 24.1, "Np": 14.9, "O": 15.2}}, "structure": {"cell": {"a": 4.335, "c": 31.284}, "sites": [["Rb", "4e", 0, 0, 0.2934], ["Rb", "4e", 0, 0, 0.4304], ["Np", "2a", 0, 0, 0], ["Np", "4e", 0, 0, 0.139], ["O", "4c", 0, 0.5, 0], ["O", "4e", 0, 0, 0.0763], ["O", "4e", 0, 0, 0.2], ["O", "8g", 0, 0.5, 0.1394]], "relaxed_in": "r²SCAN+U (U = 1 eV on Np)", "starting_structure": "a calculated one from the Alexandria database"}, "ground_state": {"method": "r²SCAN+U", "program": "our DFT code", "energy_above_hull_meV_per_atom": 39, "magnetic_order": "ferromagnetic", "kind_of_order_is_decided_in_this_method": false}, "notes_on_the_results": {"notes": ["The remaining notes are on the crystal's structure and ground state.", "The magnetic order is undecided, since the lowest states are too close to rank with confidence.", "The crystal comes out as a metal with its U, which suits insulators: a U favours moments, and an order of charges or orbitals that would open a gap can be missed."]}, "run_times": {"this_property": ["Our DFT code, r²SCAN+U single point with Bader charges (17 atoms, 336 k-points, spin-polarised): 2.6 min on 16 vCPUs (Intel Xeon)."]}}